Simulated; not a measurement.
{"formula": "Y2Ir2Al", "space_group": "C2/c", "property": "relaxed structure and formation energy", "method": {"name": "r²SCAN", "program": "dft", "known_error": "On alloys and other crystals with few anions or none in our tests, it missed measured formation enthalpies by 0.05 eV per atom and volumes by 1.5% on average. Its competing phases and elements may have used any of our builds. Put on one zero, their energies agreed within 0.13 meV per atom in nine of ten, but about one magnetic run in fifty ended in another state."}, "notes": ["A learned potential took the relaxation's first steps, and DFT finished it. No distortion of lower symmetry was looked for, except any that an order of spins or orbitals brings, so the crystal may be unstable against one.", "The values with spin–orbit coupling rest on a further run, with no atom moved. All the others leave it out.", "The hull is built from a list of measured and predicted phases of these elements, in the same method. Most of those were relaxed by a learned potential and then loosely by DFT, which in a few left the potential's cell as it was.", "In our tests the cohesive energies of 22 transition metals missed by 0.4 eV per atom on average, and a compound carries its elements' errors in proportion.", "The states at the Fermi level are averaged over about 0.1 eV.", "The formation energy is relative to hcp Y (ferromagnetic in r²SCAN, unlike the real metal; the moments lower that metal by about 40 meV per Y atom), fcc Ir and fcc Al."], "structure": {"cell": {"a": 10.043, "b": 5.472, "c": 7.62, "beta": 103.46}, "sites": [["Y", "8f", 0.1463, 0.1464, 0.1478], ["Ir", "8f", 0.1337, 0.3576, 0.5072], ["Al", "4e", 0, 0.6186, 0.25]], "relaxed_in": "r²SCAN", "before_relaxation": {"source": "a calculated one from the Alexandria database", "space_group": "C2/c", "cell": {"a": 10.069, "b": 5.494, "c": 7.68, "beta": 103.67}, "sites": [["Y", "8f", 0.1462, 0.1455, 0.1476], ["Ir", "8f", 0.1337, 0.3577, 0.5076], ["Al", "4e", 0, 0.6208, 0.25]]}}, "values": {"formation_energy_eV_per_atom": -0.99, "energy_above_hull_meV_per_atom": 8, "cohesive_energy_eV_per_atom": 6.21, "band_gap_eV": 0.0, "states_at_fermi_level_per_eV_per_atom": 0.6, "unenhanced_sommerfeld_coefficient_mJ_per_K2_per_mol_of_atoms": 1.41, "density_g_per_cm3": 9.61, "volume_Å3_per_atom": 20.36, "magnetic_order": "none", "formation_energy_with_spin_orbit_eV_per_atom": -0.98, "band_gap_with_spin_orbit_eV": 0.0, "states_at_fermi_level_with_spin_orbit_per_eV_per_atom": 0.56, "dimensions_of_bonding": 3, "is_polar": false, "nearest_neighbours_Å": {"Ir–Al": 2.53, "Y–Ir": 2.91}, "neighbours": {"Y": "6 Ir at 2.91 to 3.16 Å, 4 Al at 3.16 to 3.46 Å and 5 Y (2 at 3.57, 1 at 3.59 and 2 at 3.63 Å)", "Ir": "2 Al at 2.53 and 2.54 Å, 2 Ir at 2.64 and 3.08 Å and 6 Y at 2.91 to 3.16 Å", "Al": "4 Ir (2 at 2.53 and 2 at 2.54 Å) and 8 Y at 3.16 to 3.46 Å [distorted icosahedron]"}, "lowest_mixture_of_other_formulas": [{"formula": "Y3Ir3Al", "space_group": "Cmcm", "share_of_atoms": 0.7, "formation_energy_eV_per_atom": -0.956, "structure_is_from": "Alexandria"}, {"formula": "YIrAl", "space_group": "Pnma", "share_of_atoms": 0.3, "formation_energy_eV_per_atom": -1.014, "structure_is_by_analogy": true}], "energy_above_that_mixture_meV_per_atom": -17}, "notes_on_the_results": {"notes": ["The crystal lies 8 meV per atom above another structure of this formula, one from OQMD in space group Immm. That structure has a formation energy of −0.998 eV per atom and 20.2 Å³ per atom, and is listed with 5 atoms in its primitive cell. On its own mesh of k-points, that structure's gap is zero in r²SCAN.", "No lower state came from starting with parallel or opposed spins."]}, "run_times": {"relaxation_and_ground_state": ["The learned potential PET-MAD, first guess at the structure, which DFT may not use (10 atoms): 12 s on 4 vCPUs (AMD EPYC).", "r²SCAN single point, 2 runs (10 atoms): 14 s (192 k-points, light settings) and 17 s (48 k-points, spin-polarised) on 4 vCPUs (AMD EPYC).", "r²SCAN single point, 9 runs: from 9 s (10 atoms, 192 k-points, spin-polarised, light settings) to 20 s (20 atoms, 96 k-points, spin-polarised, light settings) on 16 vCPUs (AMD EPYC), summing to 2.1 min.", "r²SCAN relaxation (10 atoms, 200 k-points, 7 steps): 16 s on 16 vCPUs (AMD EPYC).", "r²SCAN single point with band energies (10 atoms, 200 k-points, bands at 297 k-points): 14 s on 16 vCPUs (AMD EPYC).", "r²SCAN single point with density of states (10 atoms, 108 k-points, 864-point k-mesh for the density of states): 10 s on 16 vCPUs (AMD EPYC).", "r²SCAN+SOC single point with density of states (10 atoms, 108 k-points, 864-point k-mesh for the density of states): 28 s on 16 vCPUs (AMD EPYC).", "Together these used 55 vCPU-minutes."]}}